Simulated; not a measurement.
{"formula": "Li2PbHgF8", "space_group": "C2/m", "property": "effective masses", "method": {"name": "r²SCAN without spin–orbit coupling or phonons, as the bare bands' conductivity masses, averaged over each edge's carriers at 300 K", "program": "The DFT code and BoltzTraP2 26.3.1", "known_error": "We have no test on bands as narrow as its holes', whose masses depend strongly on the functional, and whose real carriers often hop as small polarons, while in our tests the electrons' masses of 12 semiconductors were 8% off HSE06's."}, "notes": ["A carrier's mass is the harmonic mean over directions.", "The distance to the next band is the least at one k-point, among the states within 0.1 eV of the edge.", "Spin–orbit coupling on its heavy atoms can change the masses markedly.", "Values are capped at 50 mₑ. A heavier mass is only rough, and the interpolation's noise can make it far too light.", "Coordinates of k are in the reciprocal axes of the conventional cell.", "The remaining notes are on the crystal's structure and ground state.", "The gap of a halide in r²SCAN is typically 25 to 35% too narrow, by our tests."], "values": {"electron_mass_mₑ": 0.81, "electron_masses_by_direction_mₑ": {"along a": 0.56, "normal to the ab plane": 0.92, "along b": 1.2}, "electron_density_of_states_mass_mₑ": 0.83, "effective_density_of_conduction_states_at_300_K_per_cm3": 1.9e+19, "conduction_bottom_at": "Γ", "distance_to_the_next_conduction_band_eV": 1.98, "hole_mass_mₑ": 3.1, "hole_masses_by_direction_mₑ": {"along a": 1.2, "normal to the ab plane": 10, "along b": "over 50"}, "hole_density_of_states_mass_mₑ": 11, "effective_density_of_valence_states_at_300_K_per_cm3": 8.6e+20, "valence_top_at": "near k = (0.49, 0, −0.53)", "distance_to_the_next_valence_band_eV": 0.98}, "structure": {"cell": {"a": 6.743, "b": 6.526, "c": 7.213, "beta": 93}, "sites": [["Li", "4i", 0.4834, 0, 0.2803], ["Pb", "2a", 0, 0, 0], ["Hg", "2c", 0, 0, 0.5], ["F", "4i", 0.3012, 0, 0.0147], ["F", "4i", 0.3105, 0, 0.4979], ["F", "8j", 0.0059, 0.2137, 0.2192]], "relaxed_in": "r²SCAN", "starting_structure": "a calculated one from the Alexandria database"}, "ground_state": {"method": "r²SCAN", "program": "dft", "energy_above_hull_meV_per_atom": 58, "magnetic_order": "none"}, "notes_on_the_results": {"notes": ["Holes, whose edge lies at a point near k = (0.49, 0, −0.53): 1.16 mₑ along a, 10.4 normal to the ab plane and 60 along b, with a harmonic mean of 3.07. Their density-of-states mass, with all bands and valleys, is 10.5 mₑ. At the edge's own wavevector, the next band lies 1.17 eV lower. Among the states within 0.1 eV of the edge, that vertical distance falls to about 0.98 eV."]}, "run_times": {"this_property": ["r²SCAN single point with band energies, 2 runs (12 atoms, 64 k-points): 9 s (bands at 1 k-point) and 10 s (bands at 95 k-points) on 4 vCPUs.", "r²SCAN single point with band energies, 4 runs (12 atoms, 64 k-points): from 9 s (bands at 267 k-points) to 13 s (bands at 294 k-points) on 16 vCPUs (Intel Xeon), summing to 43 s.", "BoltzTraP2, band interpolation and Boltzmann transport (12 atoms, 2 bands, 616 irreducible k-points): 9 s on 4 vCPUs (AMD EPYC).", "Together these used 13 vCPU-minutes."]}}